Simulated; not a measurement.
{"formula": "ZnAuF5", "space_group": "P-1", "property": "orbital make-up of the electronic states", "method": {"name": "r²SCAN, with Löwdin's projections of the states", "program": "our DFT code", "known_error": "In our tests on 61 crystals, our DFT code and VASP agreed within 0.05 eV on a centre and 1 point on a share nine times in ten, but another choice of orbitals often changes a share by 10 to 60% of itself, and typically moves a centre by 0.1 eV, or by 0.3 for an early metal's d and 0.7 for a metal's p."}, "notes": ["Our DFT code projects the states on free atoms' orbitals, made orthogonal by Löwdin's method, and our own script averages over energy, so counts and shares are approximate.", "A shell's centre is the mean energy of the middle 80% of its filled states, over all its element's atoms, and its marks are the means around their 10% and 90% points. Its count includes its share of the bonds, so a formally empty shell has one too.", "What a shell has below the lowest energy that is counted, as in the 2s bands of N, O and F, is left out, so its count can be short.", "In our tests against measurement (in arXiv:1505.05245 and arXiv:2007.11150), r²SCAN put the d states of Zn and Cd 1.6 to 3.2 eV too high.", "Energies are from the valence-band top, and states are counted down to −12 eV, or −17 for Zn 3d. A shell may have gaps between its marks, so its centre is a mean and needn't be a level. Weight in a distant band can pull a mark far out, and the centre too.", "The shares of the highest filled and the lowest empty state are means over any states that are degenerate with them. Those within 0.3 eV can differ, since a flatter band nearby can outweigh that state.", "The rest of the states lies in shells that aren't named, such as most elements' outer s, or in no orbital, as between the atoms. Most metals' empty p shells aren't projected on, so their neighbours' counts and shares take in part of that weight.", "These states are calculated without spin–orbit coupling, which would split Au 5d.", "The remaining notes are on the crystal's structure and ground state.", "In our tests on compounds of Rh, Ir, Pd, Pt or Au with oxygen or a halogen, the gap in r²SCAN was typically 30 to 50% narrower than HSE06's, which may itself be too wide."], "values": {"filled_shells": {"Zn 3d": {"electrons_per_atom": 9.9, "centre_eV": -3.3, "lower_mark_eV": -5.0, "upper_mark_eV": -1.3}, "Au 5d": {"electrons_per_atom": 8.6, "centre_eV": -3.09, "lower_mark_eV": -6.4, "upper_mark_eV": -0.8}, "F 2p": {"electrons_per_atom": 5.6, "centre_eV": -3.17, "lower_mark_eV": -5.9, "upper_mark_eV": -1.0}}, "shares_within_0.3_eV_of_the_valence_band_top_percent": {"F 2p": 53, "Zn 3d": 33, "Au 5d": 10, "the rest": 3}, "shares_within_0.3_eV_of_the_conduction_band_bottom_percent": {"Au 5d": 50, "F 2p": 44, "Zn 3d": 1, "the rest": 5}, "shares_of_the_highest_filled_state_percent": {"F 2p": 53, "Zn 3d": 33, "Au 5d": 9, "the rest": 4}, "shares_of_the_lowest_empty_state_percent": {"Au 5d": 49, "F 2p": 40, "Zn 3d": 1, "the rest": 10}}, "structure": {"cell": {"a": 3.826, "b": 4.987, "c": 5.479, "alpha": 91.11, "beta": 98.07, "gamma": 109.31}, "sites": [["Zn", "1a", 0, 0, 0], ["Au", "1g", 0, 0.5, 0.5], ["F", "1d", 0.5, 0, 0], ["F", "2i", 0.1414, 0.3699, 0.8165], ["F", "2i", 0.1875, 0.2345, 0.3429]], "relaxed_in": "r²SCAN", "starting_structure": "a calculated one, made by putting other elements into a structure from the Materials Project or the Crystallography Open Database and relaxing it with the learned potential PET-OMat"}, "ground_state": {"method": "r²SCAN", "program": "our DFT code", "energy_above_hull_meV_per_atom": 11, "magnetic_order": "none"}, "run_times": {"this_property": ["Our DFT code, r²SCAN single point with density of states (7 atoms, 210 k-points, 1,920-point k-mesh for the density of states): 17 s on 16 vCPUs (AMD EPYC)."]}}